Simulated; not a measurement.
{"formula": "Mn2N", "space_group": "Pbcn", "property": "dilute substitutional solute", "of": {"solute": "Ni"}, "method": {"name": "r²SCAN supercell, relaxed in a fixed cell and corrected for its strain", "program": "dft", "known_error": "In pure non-magnetic metals, plain r²SCAN missed 22 measured heats of solution by 0.13 eV on average and up to 0.5, 32 changes of volume by 0.6 Å³ and up to 3.8, with transition metals' the worst, and 18 bindings with a vacancy by 0.07 eV and up to 0.2, and all three heats at saturation were 0.3 to 0.7 eV too high; no compound was checked; no magnet was checked in this functional."}, "notes": ["One atom of Ni took the place of one of Mn or N in an antiferromagnetic supercell of 96 atoms that repeats every 10.9 Å, and the atoms were relaxed in the fixed cell. Each of three unlike sites was calculated.", "The remaining notes are on the crystal's structure and ground state.", "r²SCAN can give a metal moments that are too large, or that the real one lacks, and can choose the wrong order.", "r²SCAN's large moments on Mn made several metals' volumes over 5% too large in our tests."], "caution": "The crystal's structure or ground state is in some doubt; see the notes after the results.", "structure": {"cell": {"a": 4.641, "b": 5.756, "c": 4.984}, "sites": [["Mn", "8d", 0.2473, 0.1255, 0.0874], ["N", "4c", 0, 0.3705, 0.25]], "relaxed_in": "r²SCAN", "starting_structure": "a calculated one from the Materials Project"}, "values": {"replaces": "Mn", "heat_of_solution_from_its_element_eV": 0.78, "chemical_potential_of_the_replaced_atom_for_that_heat_from_its_element_eV": -0.04, "heat_of_solution_at_saturation_eV": 1.33, "change_of_volume_Å3_per_solute_atom": -2.8}, "ground_state": {"method": "r²SCAN", "program": "dft", "energy_above_hull_meV_per_atom": 38, "magnetic_order": "antiferromagnetic"}, "notes_on_the_results": {"notes": ["Its heat of solution on Mn is 0.78 eV, counted from ferromagnetic fcc Ni (space group Fm-3m). By these energies the host lies above a mixture of other phases, and so can't grow in equilibrium. The conditions that those would set stand in for its growth, with a chemical potential, counted from the element at 0 K, of −0.04 eV for Mn. The heat would be 0.90 eV on Mn and 1.73 eV on N. At saturation the heat on Mn is 1.33 eV, with chemical potentials, counted from the elements at 0 K, of −0.55 eV for Ni and −0.04 eV for Mn, in equilibrium with solid Mn₃N₂ from the Materials Project, solid Mn₄N from the Materials Project and solid MnNi from the Materials Project. The higher the heat at saturation, the less dissolves. The host lies 38 meV per atom above its competing phases of other formulas, and is taken as level with them for the chemical potentials, which is a convention: setting them by the host and some of those phases could move a heat by many times that much.", "With the Ni on Mn, relaxing moves the nearest atoms: 3 N by under 0.01 Å. The Ni ends 0.15 Å off the site, and as nearest neighbours has 3 N at 1.94 to 2.21 Å. By the cell's stress and the host's bulk modulus, each atom of Ni would shrink the crystal by 2.8 Å³, or 25% of a mean atom's volume. The Ni itself has next to no moment. The cell has a net moment of 3.64 μB.", "On Mn the Ni would change the volume by −2.8 Å³, has next to no moment, and has 3 N at 1.93 to 2.11 Å. On N it would change the volume by +11.7 Å³, ends 0.91 Å off the site, has a moment of 0.28 μB, and has 4 Mn at 2.16 to 2.57 Å.", "No site between the atoms was calculated. Each cell was relaxed again after the Ni had been pushed 0.3 Å off its place, so that no symmetry could hold it. That gained no more than 0.02 eV. A lower form may still have been missed. Zero-point motion and the entropy of vibrations are left out.", "The remaining notes are on the crystal's structure and ground state.", "Another structure of this formula, one built by analogy in space group P4_2/mnm, lies 33 meV per atom below the crystal.", "A non-collinear magnetic order, of which none was calculated, is likely to be lower.", "In its magnetic order, a distortion strains the crystal by up to 0.2% and shifts atoms by up to 0.04 Å, which is averaged out in the structure that is given."]}, "run_times": {"this_property": ["Choice of a supercell: 2 s on 16 vCPUs (Intel Xeon).", "r²SCAN single point (24 atoms, 600 k-points, spin-polarised): 42 s on 16 vCPUs (AMD EPYC).", "r²SCAN single point, 2 runs (24 atoms, 600 k-points, spin-polarised): 4 s each on one H100 GPU.", "r²SCAN single point, 6 runs (96 atoms, 16 k-points, spin-polarised): 2.3 to 3.1 min each on 16 vCPUs (AMD EPYC), summing to 16 min.", "r²SCAN single point, 3 runs (96 atoms, 150 k-points, spin-polarised): 12 to 14 min each on 32 vCPUs (Intel Xeon), summing to 40 min.", "r²SCAN relaxation in a fixed cell, 9 runs (96 atoms, 16 k-points, spin-polarised): from 2.3 min (4 steps) to 8.8 min (12 steps) on 16 vCPUs (AMD EPYC), summing to 43 min.", "Together these used 37 vCPU-hours and 9 s of an H100.", "Its runs, timed or not, include those on the perfect crystal, but not any shared ones behind its elements' energies and its competing phases."]}}